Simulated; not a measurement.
{"formula": "Sc4NiGe3", "space_group": "Pmm2", "property": "electric field gradients and quadrupole couplings", "method": {"name": "r²SCAN", "program": "our DFT code", "known_error": "In our tests on 74 crystals, 83 quadrupole couplings of various elements lay typically 10% from the measured ones, and within 25% four times in five, though small ones can be far off."}, "notes": ["The gradients are for atoms at rest. Vzz is the tensor's principal value of largest size. A coupling is the size of eQVzz/h, for the isotope's tabulated quadrupole moment Q (Stone, IAEA, INDC(NDS)-0833, 2021). A site's number counts its element's sites in the structure's order.", "The gradient at Ni is less sure than the known error says. In our repeats of gradients over 0.3 × 10²¹ V/m² that passed our other checks, our DFT code's and VASP's sizes differed by over a quarter at 17 of 48 sites of Ni and 12 of 44 of Ir, against 4% of all others."], "caution": "Some of these results are doubtful; see the notes after them.", "structure": {"cell": {"a": 3.901, "b": 3.801, "c": 10.025}, "sites": [["Sc", "1a", 0, 0, 0], ["Sc", "1b", 0, 0.5, 0.2894], ["Sc", "1c", 0.5, 0, 0.5175], ["Sc", "1d", 0.5, 0.5, 0.7843], ["Ni", "1a", 0, 0, 0.7296], ["Ge", "1b", 0, 0.5, 0.5712], ["Ge", "1c", 0.5, 0, 0.2388], ["Ge", "1d", 0.5, 0.5, 0.0643]], "relaxed_in": "r²SCAN", "starting_structure": "a guess, made by putting other elements into a known structure and scaling its cell"}, "values": {"sites": {"Sc1": {"Vzz_1e21_V_per_m2": -1.2, "asymmetry": 0.23, "Vzz_axis": "along c (towards a neighbouring Ni)", "isotope": "45Sc", "quadrupole_coupling_size_MHz": 6.37, "highest_NQR_line_MHz": 1.36}, "Sc2": {"Vzz_1e21_V_per_m2": 0.42, "asymmetry": 0.46, "Vzz_axis": "along b", "isotope": "45Sc", "quadrupole_coupling_size_MHz": 2.24, "highest_NQR_line_MHz": 0.469}, "Sc3": {"Vzz_1e21_V_per_m2": 0.98, "asymmetry": 0.29, "Vzz_axis": "along c (towards a neighbouring Ge)", "isotope": "45Sc", "quadrupole_coupling_size_MHz": 5.23, "highest_NQR_line_MHz": 1.11}, "Sc4": {"Vzz_1e21_V_per_m2": -1.2, "asymmetry": 0.68, "Vzz_axis": "along b", "isotope": "45Sc", "quadrupole_coupling_size_MHz": 6.4, "highest_NQR_line_MHz": 1.3}, "Ni": {"Vzz_1e21_V_per_m2": 2.55, "asymmetry": 0.17, "isotope": "61Ni", "quadrupole_coupling_size_MHz": 9.97, "highest_NQR_line_MHz": 5.01}, "Ge1": {"Vzz_1e21_V_per_m2": -2.77, "asymmetry": 0.54, "isotope": "73Ge", "quadrupole_coupling_size_MHz": 13.1, "highest_NQR_line_MHz": 2.13}, "Ge2": {"Vzz_1e21_V_per_m2": -9.33, "asymmetry": 0.21, "isotope": "73Ge", "quadrupole_coupling_size_MHz": 44.2, "highest_NQR_line_MHz": 7.35}, "Ge3": {"Vzz_1e21_V_per_m2": -8.92, "asymmetry": 0.19, "isotope": "73Ge", "quadrupole_coupling_size_MHz": 42.3, "highest_NQR_line_MHz": 7.02}}}, "ground_state": {"method": "r²SCAN", "program": "our DFT code", "energy_above_hull_meV_per_atom": 118, "magnetic_order": "none"}, "notes_on_the_results": {"notes": ["At Ni, Ge1, Ge2 and Ge3, a coarser mesh of k-points may change the gradient by up to a quarter, or by 0.04 × 10²¹ V/m² where it is small."]}, "run_times": {"this_property": ["Our DFT code, r²SCAN single point with electric field gradients, 2 runs (8 atoms): 29 s (1,300 k-points) and 43 s (2,700 k-points) on 16 vCPUs (AMD EPYC)."]}}